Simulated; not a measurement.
{"formula": "RuRhGa2", "space_group": "Fm-3m", "property": "surface energy and work function", "of": {"face": "(1 1 0)", "termination": "RuRhGa2, with RuRhGa2 at 2.12 Å beneath it as cut"}, "method": {"name": "r²SCAN on a slab", "program": "dft", "known_error": "In our r²SCAN tests, work functions were 0.2 eV too low on average and up to 0.7 (37 faces of 16 crystals), and five elements' mean surface energies within 21% of measurement; compounds' are untested."}, "notes": ["The surface stress is rough: in our test on one face of a metal, it went from 0.8 to 1.9 N/m with the mesh and the thickness.", "The cut breaks 15.8 Ga–Ga (3.00 Å), 15.8 Rh–Ga (2.59 Å), 15.8 Ru–Ga (2.59 Å) and 15.8 Ru–Rh (3.00 Å) bonds per nm², for the two new faces together.", "The slab is bare and stoichiometric. A learned potential (PET-OMat) chose its cut and starting positions, from which r²SCAN relaxed it. A reconstruction may have been missed, and no other thickness was tried."], "structure": {"cell": {"a": 5.991}, "sites": [["Ru", "4a", 0, 0, 0], ["Rh", "4b", 0.5, 0.5, 0.5], ["Ga", "8c", 0.25, 0.25, 0.25]], "relaxed_in": "r²SCAN", "starting_structure": "a calculated one from the Open Quantum Materials Database", "slab": {"atoms": 28, "thickness_A": 14.8, "surface_cell": {"a": 4.24, "b": 5.99, "gamma": 90.0}}}, "values": {"surface_energy_J_per_m2": 1.83, "work_function_eV": 4.74, "tensile_surface_stress_averaged_over_directions_N_per_m": 3.3, "outer_atoms_move_out_from_slab_middle_A": {"Ru": -0.08, "Rh": -0.08, "Ga": 0.06}}, "ground_state": {"method": "r²SCAN", "program": "dft", "energy_above_hull_meV_per_atom": 0, "magnetic_order": "none"}, "run_times": {"this_property": ["The learned potential PET-OMat, first guess at the structure, which DFT may not use (4 atoms): 8 s on 4 vCPUs (AMD EPYC).", "The learned potential PET-OMat, screening and relaxations of candidate slabs, 3 runs (at most 112 atoms): from 19 s (1 face) to 38 s (7 faces) on 16 vCPUs (Intel Xeon), summing to 76 s.", "r²SCAN relaxation in a fixed cell, 4 runs (cell with vacuum): from 16 s (20 atoms, 81 k-points, 4 steps) to 42 s (40 atoms, 45 k-points, 4 steps) on 16 vCPUs, summing to 96 s.", "r²SCAN single point, 5 runs: from 16 s (20 atoms, 169 k-points, cell with vacuum) to 71 s (40 atoms, 104 k-points, cell with vacuum) on 16 vCPUs (AMD EPYC), summing to 2.7 min.", "r²SCAN single point, 3 runs (4 atoms): from 30 s (3,211 k-points) to 53 s (4,030 k-points) on 4 vCPUs (AMD EPYC), summing to 2.0 min.", "Together these used 98 vCPU-minutes.", "These runs were for 4 cuts of its faces together."]}}